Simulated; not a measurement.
{"formula": "Ba2YAg5S6", "space_group": "C2/m", "property": "Seebeck coefficient against doping and temperature", "of": {"carriers": "holes"}, "method": {"name": "Boltzmann equation at a constant relaxation time, on r²SCAN's bands with spin–orbit coupling", "program": "The DFT code and BoltzTraP2 26.3.1", "known_error": "In our only tests with gaps over 1 eV in r²SCAN, on three oxides and TiCoSb, whose gaps reach 2.2 eV, it fell short of all 14 measured coefficients, typically by a third. Our checks add no k-points between the lines that a note describes, so a value can occasionally be off by several times what they show, above all where many bands cross near an edge, as in a supercell."}, "notes": ["Each mass is that of one parabolic band with as many holes and the same conductivity or Seebeck coefficient.", "The values without an axis are for grains of all orientations side by side. In so low a symmetry the axes are the conductivity's principal ones, which are found anew at each doping and temperature.", "While one sign of carrier conducts, the coefficient depends on how the relaxation time changes with energy, and not on its length. The second set of values has scattering in proportion to the density of states, which in doped crystals missed measurements by more, nearly always falling short, and sometimes had the wrong sign.", "Doping only moves the Fermi level in the static crystal's bands, which is crude at 10²¹ per cm³. Phonon drag and polarons are left out, and whether the crystal can be so doped or so heated isn't calculated.", "The remaining notes are on the crystal's structure and ground state.", "r²SCAN puts Cu's and Ag's filled d levels too high, so such a compound's gap is typically 0.6 to 1.1 eV too narrow, and can close."], "caution": "Some of these results are doubtful; see the notes after them.", "structure": {"cell": {"a": 13.948, "b": 4.183, "c": 11.218, "beta": 95.14}, "sites": [["Ag", "2a", 0, 0, 0], ["Ag", "4i", 0.0185, 0, 0.2522], ["Ag", "4i", 0.3557, 0, 0.0419], ["Ba", "4i", 0.2537, 0, 0.7036], ["Y", "2d", 0, 0.5, 0.5], ["S", "4i", 0.1253, 0, 0.4527], ["S", "4i", 0.1586, 0, 0.1007], ["S", "4i", 0.4126, 0, 0.2673]], "relaxed_in": "r²SCAN", "starting_structure": "a calculated one from the Materials Project"}, "values": {"net_doping_per_cm3": [1e+18, 1e+19, 1e+20, 1e+21], "seebeck_coefficient_microvolt_per_K": {"300 K": [502, 307, 133, 43], "600 K": [609, 412, 224, 91], "900 K": [683, 485, 293, 137]}, "seebeck_coefficient_with_scattering_by_density_of_states_microvolt_per_K": {"300 K": [441, 245, 71, -6], "600 K": [534, 336, 146, 14], "900 K": [597, 399, 205, 48]}, "seebeck_coefficient_by_axis_microvolt_per_K": {"best conducting": {"300 K": [500, 304, 131, 39], "600 K": [605, 408, 219, 79], "900 K": [673, 475, 282, 120]}, "second": {"300 K": [498, 302, 123, 36], "600 K": [601, 404, 218, 85], "900 K": [681, 484, 292, 138]}, "third": {"300 K": [523, 328, 156, 71], "600 K": [636, 438, 247, 131], "900 K": [715, 517, 325, 174]}}, "conductivity_over_relaxation_time_1e18_per_ohm_m_s": {"300 K": [0.025, 0.25, 2.1, 9.6], "600 K": [0.017, 0.16, 1.5, 8.8], "900 K": [0.012, 0.12, 1.1, 8.0]}, "conductivity_over_relaxation_time_by_axis_1e18_per_ohm_m_s": {"best conducting": {"300 K": [0.045, 0.44, 3.7, 16], "600 K": [0.029, 0.29, 2.6, 15], "900 K": [0.02, 0.2, 1.9, 13]}, "second": {"300 K": [0.02, 0.2, 1.6, 8.0], "600 K": [0.012, 0.12, 1.1, 6.6], "900 K": [0.0086, 0.085, 0.81, 5.8]}, "third": {"300 K": [0.011, 0.11, 1.0, 4.4], "600 K": [0.0086, 0.085, 0.81, 5.3], "900 K": [0.007, 0.069, 0.67, 5.5]}}, "undoped_seebeck_coefficient_microvolt_per_K": {"900 K": -539}, "undoped_seebeck_coefficient_with_scattering_by_density_of_states_microvolt_per_K": {"900 K": -786}, "undoped_seebeck_coefficient_by_axis_microvolt_per_K": {"best conducting": {"900 K": -596}, "second": {"900 K": -611}, "third": {"900 K": -32}}, "undoped_conductivity_over_relaxation_time_1e18_per_ohm_m_s": {"900 K": 0.00022}, "undoped_conductivity_over_relaxation_time_by_axis_1e18_per_ohm_m_s": {"best conducting": {"900 K": 0.00041}, "second": {"900 K": 0.00018}, "third": {"900 K": 7.1e-05}}, "undoped_carriers_of_each_sign_per_cm3": {"900 K": 4400000000000000.0}, "fermi_level_below_the_valence_band_top_eV": {"300 K": [-0.09, -0.03, 0.05, 0.2], "600 K": [-0.25, -0.13, 0.0, 0.18], "900 K": [-0.44, -0.26, -0.07, 0.15]}, "conductivity_mass_in_electron_masses": {"300 K": [1.1, 1.1, 1.3, 2.9], "600 K": [1.7, 1.7, 1.9, 3.2], "900 K": [2.4, 2.4, 2.5, 3.5]}, "seebeck_mass_in_electron_masses": {"300 K": [1.1, 1.1, 1.1, 1.4], "600 K": [1.2, 1.2, 1.3, 1.6], "900 K": [1.4, 1.5, 1.5, 1.8]}, "highest_power_factor_over_relaxation_time_1e10_W_per_m_K2_s": {"300 K": 3.8, "600 K": 8.4, "900 K": 15}, "doping_at_that_power_factor_per_cm3": {"300 K": 7e+19, "600 K": 3e+20, "900 K": 1e+21}, "seebeck_coefficient_at_that_power_factor_microvolt_per_K": {"300 K": 156, "600 K": 157, "900 K": 137}, "gap_of_these_bands_eV": 1.62}, "ground_state": {"method": "r²SCAN", "program": "dft", "energy_above_hull_meV_per_atom": 0, "magnetic_order": "none"}, "notes_on_the_results": {"notes": ["The bands have a gap of 1.62 eV, against a gap of 1.63 eV without spin–orbit coupling.", "Within 0.3 eV of their top, the valence bands have maxima at Γ (one valley), at a point near k = (1, 0.1, −0.5) (2 valleys, 0.22 eV lower) and at a point near k = (0.77, 0, 0.33) (2 valleys, 0.28 eV lower). Here k is in the reciprocal axes of the conventional cell. Valleys with a barrier of under 15 meV between them count as one. Where two bands cross, the interpolation can make the crossing look like a valley.", "The sums count the calculated bands' states within 1.2 eV of the band edges, with BoltzTraP2's limit on the Fermi function's argument (fd._FD_XMAX) set to 60. For the second set, our script finds the mean squared velocity at each energy in bins of 0.005 meV, on up to eight randomly shifted k-meshes.", "BoltzTraP2 interpolated the bands from 528 k-points that symmetry leaves distinct, and misses further points near the edges by about 1 meV. The crystal's lattice planes lie up to 11.2 Å apart, so each k-point near a band edge was put on a line of 12 across the zone, at right angles to those planes. As a check, the sums were repeated with lines of half as many, and with a Fourier series that is smoother from one line to the next, each time with other random shifts. That changes the given tables of Seebeck coefficients and conductivities by 5% or less, with a coefficient's size taken as at least 86 μV/K and at most 500.", "The undoped values hang on the gap, and the coefficient above all on the assumption that electrons and holes have the same relaxation time. At 900 K they hold only for a perfect crystal, since a real one's defects can outnumber so few carriers. At 300 and 600 K so few carriers cross the gap that they aren't given.", "The highest power factor is sought among the dopings of 10¹⁷ to 10²¹ per cm³ that give the coefficient the carriers' own sign, and leave the Fermi level within 0.5 eV of the gap. At 900 K it is still rising at one of those limits."]}, "run_times": {"this_property": ["r²SCAN+SOC single point with band energies, 5 runs (14 atoms, 36 k-points): from 31 s (bands at 43 k-points) to 2.9 min (bands at 156 k-points) on 16 vCPUs, summing to 7.8 min.", "BoltzTraP2, band interpolation and Boltzmann transport, 3 runs (14 atoms, 10 bands): from 11 s (357 irreducible k-points) to 14 s (528 irreducible k-points) on 4 vCPUs (AMD EPYC), summing to 37 s.", "BoltzTraP2, band interpolation and search for valleys (14 atoms, 10 bands, 221 irreducible k-points): 2 s on 4 vCPUs (Intel Xeon).", "Together these used 2.1 vCPU-hours."]}}